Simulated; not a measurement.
{"formula": "BPO4", "space_group": "I-4", "property": "an insulator's gap by GW with its levels iterated, and r²SCAN's screening held", "method": {"name": "evGW₀, starting from the crystal as relaxed in r²SCAN", "program": "VASP 6.6.1; our DFT code", "as_run": ["evGW₀, by VASP on top of our DFT code's G₀W₀, on the structure that r²SCAN relaxed in our DFT code, without spin–orbit coupling or phonons. The levels in G are iterated, while the orbitals and the screening stay r²SCAN's."], "by_quantity": ["band gap, least direct gap: evGW₀"], "in_general": "The quasiparticle levels are put back into the Green's function until they reproduce themselves, while the orbitals and the screening stay r²SCAN's. That suits s and p semiconductors, and fails where r²SCAN's bands are poor. Spin–orbit coupling and phonons are left out. On nine simple solids it missed measured gaps, with phonons' effect removed, by 0.1 eV on average and 0.4 at worst. Our DFT code calculates the first step and VASP the further cycles. Our own scripts extrapolate the first step in plane waves and k-points, add the cycles' change, and interpolate onto denser bands."}, "notes": ["evGW₀, by VASP on top of our DFT code's G₀W₀, on the structure that r²SCAN relaxed in our DFT code, without spin–orbit coupling or phonons. The levels in G are iterated, while the orbitals and the screening stay r²SCAN's."], "values": {"band_gap_by_evGW₀_in_eV": 11.64, "least_direct_gap_by_evGW₀_in_eV": 11.91}, "structure": {"cell": {"a": 4.352, "c": 6.659}, "sites": [["B", "2a", 0, 0, 0], ["P", "2c", 0, 0.5, 0.25], ["O", "8g", 0.1387, 0.2414, 0.1231]], "relaxed_in": "r²SCAN", "starting_structure": "a measured one from the Crystallography Open Database"}, "notes_on_the_results": {"notes": ["Band gap by evGW₀: 11.64 eV, indirect, from the zone-boundary point k = (0, 0, 1) to Γ. The least direct gap is 11.91 eV, at Γ. Here k is in the reciprocal axes of the conventional cell.", "Between the two edge states r²SCAN gives a gap of 8.26 eV, one step of GW from it gives 11.26 and evGW₀ gives 11.64.", "One step keeps only the share Z of the correction, 0.83 at the top and 0.88 at the bottom, and iterating the levels restores part of the rest.", "Convergence: the first step is our DFT code's, extrapolated in its k-mesh and basis, with a remainder that is fitted to higher cutoffs in small cells. What the cycles add to it is VASP's, on 32 k-points with the screening cut off at 100 eV. The numerical error is about ±0.09 eV, its largest part from the first step's extrapolations."], "on_the_method": {"caveats": ["The numerical error is about ±0.09 eV, its largest part from the first step's extrapolations."], "uncertainty_of_the_calculation": {"band gap": "0.09 eV"}}}, "run_times": {"this_calculation": ["Our DFT code, G₀W₀@r²SCAN quasiparticle energies with their ground state, 6 runs (6 atoms): from 3 s (2×2×2 k-mesh, 159 bands, 100 eV screening cutoff) to 2.2 min (2×2×2 k-mesh, 1,161 bands, 400 eV screening cutoff) on 4 vCPUs (AMD EPYC), summing to 5.7 min.", "Our DFT code, r²SCAN single point with band energies (6 atoms, 144 k-points, bands at 22 k-points): 2 s on 4 vCPUs (AMD EPYC)."]}}